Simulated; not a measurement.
{"formula": "ScNiBi", "space_group": "F-43m", "property": "lattice thermal conductivity", "of": {"temperature_K": 300}, "method": {"name": "the phonons' Boltzmann equation with three-phonon, four-phonon and isotope scattering, and wave-like tunnelling between branches, on forces from r²SCAN", "program": "The DFT code, phono3py 4.13 and FourPhonon 1.3, with our own scripts for the force constants", "known_error": "In our test of r²SCAN near 300 K on 44 crystals that are bonded in three dimensions, it lay typically 13% above single crystals' measured values and 50% above polycrystals', and one in ten was off by a factor of 2."}, "notes": ["The crystal is taken as perfectly ordered, and any mixing of its elements on one kind of site, as in a solid solution, would usually lower the conductivity, and greatly if their masses differ widely.", "The conductivity is a mean over directions, for the perfect lattice as it is at 0 K, whether or not that survives to this temperature.", "The force constants were fitted to the forces in 78 randomly displaced supercells, without the long-range forces of Born charges, for which the crystal's gap in r²SCAN is too narrow.", "The strongest bonds set the cubic forces' share, which says little of a loosely held atom.", "The carriers' medians are weighted by the heat that each mode carries, and that of the free path needn't be the product of the other two. These medians follow whichever modes still carry the heat, so more scattering can raise them.", "Branches are counted from the lowest at each wavevector.", "The phonons' mesh has 4,913 wavevectors, and a listed mode's share of the heat is that of all its equivalent wavevectors together. The modes nearest Γ also stand for the longer waves that the mesh misses, so their shares, and those of the lowest frequencies, depend on the mesh.", "The grains' walls are taken to scatter every phonon.", "Wavevectors q are in the reciprocal axes of the conventional cell.", "The vibrations are calculated without spin–orbit coupling, which can shift them with such heavy atoms.", "The remaining notes are on the crystal's structure and ground state.", "Without spin–orbit coupling, the gap in r²SCAN of a compound of Pb, Bi or Po can be far wider than the real one, as it is in PbTe and Bi₂Te₃."], "values": {"conductivity_W_per_m_K": 11, "isotopically_pure_conductivity_W_per_m_K": 11, "conductivity_in_100_nm_grains_W_per_m_K": 6.4, "frequency_below_which_heat_is_carried_in_100_nm_grains_cm-1": {"50%": 73, "90%": 106}, "percent_of_heat_by_the_lowest_three_branches_in_100_nm_grains": 92, "lattice_thermal_diffusivity_mm2_per_s": 5.8, "isochoric_heat_capacity_MJ_per_m3_K": 1.96, "heat_carriers": {"median_free_path_nm": 69, "median_speed_km_per_s": 2.3, "median_lifetime_ps": 27, "percent_of_heat_capacity_that_carries_half_the_heat": 2.2}, "frequency_below_which_heat_is_carried_cm-1": {"50%": 61, "90%": 98}, "percent_of_heat_by_frequency_cm-1": {"0 to 40": 27, "40 to 60": 22, "60 to 80": 23, "80 to 100": 19, "100 to 120": 4, "over 120": 5}, "percent_of_heat_by_branch": {"1": 28, "2": 31, "3": 36, "4": 0, "5": 0, "6": 1, "7 to 9": 3}, "modes_that_carry_the_most_heat": [{"branch": 3, "at": "q = (1/17, 1/17, 1/17)", "equivalent_wavevectors": 8, "frequency_cm-1": 25, "speed_km_per_s": 4.4, "lifetime_ps": 100, "percent_of_heat": 3.6}, {"branch": 3, "at": "q = (3/17, 3/17, 1/17)", "equivalent_wavevectors": 24, "frequency_cm-1": 59, "speed_km_per_s": 3.8, "lifetime_ps": 59, "percent_of_heat": 3.0}, {"branch": 3, "at": "q = (2/17, 2/17, 0)", "equivalent_wavevectors": 12, "frequency_cm-1": 40, "speed_km_per_s": 4.2, "lifetime_ps": 63, "percent_of_heat": 2.4}, {"branch": 3, "at": "q = (4/17, 2/17, 0)", "equivalent_wavevectors": 24, "frequency_cm-1": 62, "speed_km_per_s": 3.9, "lifetime_ps": 40, "percent_of_heat": 2.2}, {"branch": 3, "at": "q = (2/17, 0, 0)", "equivalent_wavevectors": 6, "frequency_cm-1": 29, "speed_km_per_s": 4.6, "lifetime_ps": 76, "percent_of_heat": 2.0}, {"branch": 1, "at": "q = (4/17, 2/17, 0)", "equivalent_wavevectors": 24, "frequency_cm-1": 35, "speed_km_per_s": 2.3, "lifetime_ps": 110, "percent_of_heat": 2.0}, {"branch": 1, "at": "q = (3/17, 3/17, 1/17)", "equivalent_wavevectors": 24, "frequency_cm-1": 35, "speed_km_per_s": 2.4, "lifetime_ps": 96, "percent_of_heat": 1.9}, {"branch": 3, "at": "q = (3/17, 1/17, 1/17)", "equivalent_wavevectors": 24, "frequency_cm-1": 47, "speed_km_per_s": 4.2, "lifetime_ps": 21, "percent_of_heat": 1.5}], "heat_capacity_weighted_anharmonic_linewidth_percent_of_frequency": 0.51, "cubic_forces_at_classical_thermal_displacements_percent_of_harmonic": 15, "four_phonon_percent_of_heat_carrying_phonons_scattering": 6, "tunnelling_percent_of_conductivity": 0}, "structure": {"cell": {"a": 6.21}, "sites": [["Sc", "4a", 0, 0, 0], ["Ni", "4c", 0.25, 0.25, 0.25], ["Bi", "4b", 0.5, 0.5, 0.5]], "relaxed_in": "r²SCAN", "starting_structure": "a calculated one from the Materials Project"}, "ground_state": {"method": "r²SCAN", "program": "dft", "energy_above_hull_meV_per_atom": 0, "magnetic_order": "none"}, "notes_on_the_results": {"notes": ["The conductivity would be 7% higher without four-phonon scattering, and 3% lower in the relaxation-time approximation.", "Our own correction for the longest sound waves, which phono3py's mesh samples poorly, gives 6% of the conductivity.", "By the fitted force constants, the lowest optical mode at Γ is 177 cm⁻¹, with 57% of its kinetic energy on Ni, 31% on Bi and 12% on Sc; and the lowest mode of the waves that double the cell, at X, is 83 cm⁻¹, moving the atoms mostly across the wavevector, with 86% of its kinetic energy on Bi.", "A separate calculation of its harmonic spectrum, by frozen waves, found no imaginary mode at its own wavevectors."]}, "run_times": {"this_property": ["Drawing of randomly displaced supercells: 1 s on 4 vCPUs (AMD EPYC).", "r²SCAN single point, 82 runs: from 12 s (18 atoms, 48 k-points) to 64 s (30 atoms, 80 k-points) on 16 vCPUs (AMD EPYC), summing to 37 min.", "phono3py and FourPhonon, phonon Boltzmann transport with three-phonon scattering and randomly sampled four-phonon processes, after a fit of force constants to given forces (3 atoms, 4,913 three-phonon q-points): 72 s on 16 vCPUs (Intel Xeon).", "Together these used 10 vCPU-hours."]}}